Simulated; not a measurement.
{"formula": "CrNi9Ga2", "space_group": "P4/mmm", "property": "magnetic ground state among collinear orders", "method": {"name": "r²SCAN", "program": "dft", "known_error": "On metals of V to Ni other than oxides and halides in our tests, it told rightly whether a magnet has a net moment or is an antiferromagnet in 82 of 96, made strong magnets' net moments 14% too large on average, and gave moments to 13 of 22 that have no magnetic order. Its competing phases and elements may have used any of our builds. Put on one zero, their energies agreed within 0.13 meV per atom in nine of ten, but about one magnetic run in fifty ended in another state."}, "notes": ["The moments are spins alone, and a site's is that within a sphere whose radius is about 0.4 of its atom's shortest bond.", "A label such as Ni1 counts that element's sites, in the structure's order.", "Moments that are too large can reverse the polarisation's sign, as they do in iron.", "r²SCAN puts the magnetic metals Cr, Fe and Co too low in energy beside many of their compounds, so one that has been made can seem unstable, most of all where that element is among its competing phases.", "In our tests r²SCAN made most magnetic metals' net moments too large, a few by over half. A weak moment can be several times too large, and even a large one may not be real."], "caution": "Some of these results are doubtful; see the notes after them.", "structure": {"cell": {"a": 3.534, "c": 10.55}, "sites": [["Cr", "1a", 0, 0, 0], ["Ni", "1c", 0.5, 0.5, 0], ["Ni", "2e", 0, 0.5, 0.5], ["Ni", "2h", 0.5, 0.5, 0.3326], ["Ni", "4i", 0, 0.5, 0.1642], ["Ga", "2g", 0, 0, 0.3339]], "relaxed_in": "r²SCAN", "starting_structure": "a calculated one, made by putting other elements into a structure from the Materials Project or the Crystallography Open Database and relaxing it with the learned potential PET-OMat"}, "values": {"magnetic_order": "ferrimagnetic", "kind_of_order_is_decided_in_this_method": true, "net_moment_μB_per_formula_unit": 1.67, "magnetisation_T": 0.15, "site_moments_μB": {"Cr": [2.1, -2.26], "Ni1": [0.18, 0.1], "Ni2": 0.29, "Ni3": 0.28, "Ni4": [0.25, 0.14]}, "spin_polarisation_at_fermi_level_percent": -54, "list_of_orders": [{"order": "the ground state's order (spins opposed in none of the Cr–Cr pairs at 3.53 Å, none at 5.00 Å and all at 10.55 Å)", "energy_meV_per_magnetic_atom": -38}, {"order": "parallel spins", "energy_meV_per_magnetic_atom": 0}, {"order": "spins opposed in half of the Cr–Cr pairs at 3.53 Å, half at 5.00 Å and all at 10.55 Å", "energy_meV_per_magnetic_atom": 21}, {"order": "spins opposed in all of the Cr–Cr pairs at 3.53 Å, none at 5.00 Å and all at 10.55 Å", "energy_meV_per_magnetic_atom": 23}]}, "ground_state": {"method": "r²SCAN", "program": "dft", "energy_above_hull_meV_per_atom": 4}, "notes_on_the_results": {"notes": ["By their coarse meshes of k-points, the list's energies can be several meV off.", "The polarisation is averaged over about 0.1 eV, and is negative since it favours the minority spin.", "Spins are parallel out to 9.99 Å, and opposed in all of the Cr–Cr pairs at 10.55 Å and in none at 10.60 Å.", "This is the lowest state found from 12 collinear starts. The list's distances and energies, per Cr, are from rougher runs with fewer k-points, on the structure relaxed from parallel spins. With the full k-points, and relaxed only where that promised a gain, this state lies 34 meV per Cr below parallel spins. Relaxing this order promised next to no gain, so its structure is the one to which the parallel start relaxed. The list leaves out further states, from +26 up."]}}